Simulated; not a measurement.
{"formula": "BiOBr", "space_group": "P4/nmm", "property": "effective masses", "method": {"name": "r²SCAN+rVV10 without spin–orbit coupling or phonons, as the bare bands' conductivity masses, averaged over each edge's carriers at 300 K", "program": "The DFT code and BoltzTraP2 26.3.1", "known_error": "Without spin–orbit coupling, masses in compounds of Tl, Pb, Bi, Po or At can be far off, and in our tests on two lead chalcogenides were about four times the measured ones or more."}, "notes": ["A carrier's mass is the harmonic mean over directions.", "The distance to the next band is the least at one k-point, among the states within 0.1 eV of the edge.", "Spin–orbit coupling on its heavy atoms can change the masses markedly.", "Coordinates of k are in the reciprocal axes of the conventional cell.", "The remaining notes are on the crystal's structure and ground state.", "Without spin–orbit coupling, a wide gap in r²SCAN+rVV10 of an oxide of Bi is typically within about 10% of the measured edge of absorption.", "With spin–orbit coupling a gap in r²SCAN+rVV10 is usually too narrow, so it needn't be nearer the real one than the gap without."], "structure": {"origin_choice": 2, "cell": {"a": 3.919, "c": 8.161}, "sites": [["Bi", "2c", 0.25, 0.25, 0.1525], ["O", "2a", 0.75, 0.25, 0], ["Br", "2c", 0.25, 0.25, 0.6576]], "relaxed_in": "r²SCAN+rVV10", "starting_structure": "a measured one from the Crystallography Open Database"}, "values": {"electron_mass_mₑ": 0.36, "electron_masses_by_direction_mₑ": {"in the ab plane": 0.27, "along c": 1.4}, "electron_density_of_states_mass_mₑ": 0.46, "effective_density_of_conduction_states_at_300_K_per_cm3": 7.8e+18, "conduction_bottom_at": "Z", "distance_to_the_next_conduction_band_eV": 0.44, "hole_mass_mₑ": 1.2, "hole_masses_by_direction_mₑ": {"in the ab plane": 0.87, "along c": 4.3}, "hole_density_of_states_mass_mₑ": 3.4, "effective_density_of_valence_states_at_300_K_per_cm3": 1.5e+20, "valence_top_at": "near k = (0.4, 0, 0.5)", "distance_to_the_next_valence_band_eV": 0.08}, "ground_state": {"method": "r²SCAN+rVV10", "program": "dft", "energy_above_hull_meV_per_atom": 0, "magnetic_order": "none"}, "run_times": {"this_property": ["r²SCAN+rVV10 single point with band energies, 2 runs (6 atoms, 64 k-points): 6 s (bands at 165 k-points) and 7 s (bands at 56 k-points) on 4 vCPUs (AMD EPYC).", "r²SCAN+rVV10 single point with band energies, 4 runs (6 atoms, 64 k-points): from 6 s (bands at 250 k-points) to 7 s (bands at 230 k-points) on 16 vCPUs (AMD EPYC), summing to 25 s.", "BoltzTraP2, band interpolation and Boltzmann transport (6 atoms, 4 bands, 661 irreducible k-points): 24 s on 4 vCPUs (AMD EPYC).", "Together these used 9.1 vCPU-minutes."]}}